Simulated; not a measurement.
{"formula": "Ba2AmTaO6", "space_group": "C2/m", "property": "effective masses", "method": {"name": "r²SCAN without spin–orbit coupling or phonons, as the bare bands' conductivity masses, averaged over each edge's carriers at 300 K", "program": "The DFT code and BoltzTraP2 26.3.1"}, "notes": ["A carrier's mass is the harmonic mean over directions.", "The distance to the next band is the least at one k-point, among the states within 0.1 eV of the edge.", "A density-of-states mass is that of one band with both spins which would hold as many carriers.", "The moments are held in their order, which a real crystal may have lost at 300 K. Another order, even of nearly the same energy, can halve or double a heavy mass.", "In reality an actinide's 5f bands are much changed by spin–orbit coupling and by correlation, which are left out, so the figures for any edge that is made of them are only a rough guide.", "Coordinates of k are in the reciprocal axes of the conventional cell.", "The remaining notes are on the crystal's structure and ground state.", "Nearly all the compounds of Am from which the hull is built are copies of like elements' compounds, so a missing competing phase is likelier than usual.", "A partly filled 5f shell has several states in r²SCAN, and a calculation can end in one that is up to 0.1 eV per atom above the lowest, with another gap and another ranking of the magnetic orders. In our tests against measurement, r²SCAN bound trivalent americium too weakly, by about 0.8 eV for each Am atom, and tetravalent by 0.4. So it can make americium divalent where it really isn't.", "The ground state's moments on americium are the spins alone, without the orbital moments that spin–orbit coupling brings. In trivalent americium, the usual kind, the orbital moment cancels the spin, so americium may really have no moment.", "r²SCAN puts the filled 5f levels of americium too high and the empty ones too low, so the real gap may be much wider than r²SCAN's, as it was by 1.5 to 2 eV in our tests of three dioxides.", "With spin–orbit coupling a gap in r²SCAN is usually too narrow, so it needn't be nearer the real one than the gap without.", "r²SCAN can choose the wrong magnetic order, or give one to a crystal that really has none."], "caution": "Some of these results are doubtful; see the notes after them.", "structure": {"cell": {"a": 10.499, "b": 5.994, "c": 6.104, "beta": 125.16}, "sites": [["Ba", "4i", 0.2477, 0, 0.7444], ["Am", "2a", 0, 0, 0], ["Ta", "2d", 0, 0.5, 0.5], ["O", "4i", 0.2714, 0, 0.2113], ["O", "8j", 0.0321, 0.2644, 0.3039]], "relaxed_in": "r²SCAN", "starting_structure": "a guess, made by putting other elements into another crystal's structure, with its cell estimated from like compounds, by learned potentials and a fit to DFT's volumes"}, "values": {"electron_mass_mₑ": 4.0, "electron_masses_by_direction_mₑ": {"along c": 2.7, "along b": 3.2, "normal to the bc plane": 13}, "electron_density_of_states_mass_mₑ": 4.2, "effective_density_of_conduction_states_at_300_K_per_cm3": 2.2e+20, "conduction_bottom_at": "zone-boundary point k = (0, 0, 0.5)", "distance_to_the_next_conduction_band_of_its_spin_eV": 1.53, "distance_to_the_conduction_bottom_of_the_other_spin_eV": 1.45, "hole_mass_mₑ": 3.7, "hole_masses_by_direction_mₑ": {"at 4° from c": 2.7, "along b": 3.0, "at 4° from the normal to the bc plane": 10}, "hole_density_of_states_mass_mₑ": 4.5, "effective_density_of_valence_states_at_300_K_per_cm3": 2.4e+20, "valence_top_at": "Γ", "distance_to_the_next_valence_band_of_its_spin_eV": 0.13, "distance_to_the_valence_top_of_the_other_spin_eV": 2.54}, "ground_state": {"method": "r²SCAN", "program": "dft", "energy_above_hull_meV_per_atom": 0, "magnetic_order": "ferromagnetic", "kind_of_order_is_decided_in_this_method": false}, "notes_on_the_results": {"notes": ["The gap of these bands, 0.46 eV, is well under HSE06's, 2.94, so their edges may be other states than the real ones, or have other shapes.", "The remaining notes are on the crystal's structure and ground state.", "The magnetic order is undecided, since the lowest states are too close to rank with confidence."], "on_the_method": {"known_error": "We have no test on magnets or on bands as narrow as its electrons' and holes', whose masses depend strongly on the functional, and whose real carriers often hop as small polarons."}}, "run_times": {"this_property": ["r²SCAN single point with band energies, 5 runs (10 atoms, 288 k-points, spin-polarised): from 32 s (bands at 33 k-points) to 68 s (bands at 320 k-points) on 16 vCPUs (Intel Xeon), summing to 3.9 min.", "BoltzTraP2, band interpolation and Boltzmann transport (10 atoms, 4 bands, 391 irreducible k-points): 6 s on 4 vCPUs (AMD EPYC).", "Together these used 63 vCPU-minutes."]}}